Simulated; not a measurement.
{"step": "Ir(MeCp)(cod)* → Ir(MeCp)* + cod*", "covered_by": "(MeCp)*, 1 in the cell, or 0.6 a nm²", "abbreviations": {"MeCp": "methylcyclopentadienyl, C6H7", "cod": "1,5-cyclooctadiene, C8H12"}, "face": "Ir(111)", "about": "Part of a network of reactions for the thermal atomic layer deposition of Ir on itself. The slab was cut from the crystal at rev-vdW-DF2's lattice (a = 3.859 Å), and is 11.1 Å thick, with its lowest 67% of atoms held. In rev-vdW-DF2's tests of this slab with Cl, CO and an adatom, a finer k-mesh than the energies' moved an energy of adsorption by up to 0.02 eV (1.0%), a wider cell (where the site was the same) by 0.05 eV (2.3%), and more held layers by 0.06 eV (2.9%), where the percentages are of those energies' mean size.", "method": "Plane-wave PAW DFT in our DFT code. rev-vdW-DF2 made the structures and vibrations, from starts that learned potentials proposed, and r²SCAN+rVV10, optB88-vdW and RPBE are single points on those structures. optB88-vdW is close kin to rev-vdW-DF2, so their agreement shows little. RPBE has no dispersion, so it binds large fragments too weakly, to the slab and to each other. A star marks what is adsorbed. Energies are electronic, with no zero-point energy unless they say so. PET-MAD ran with D3 dispersion. The slab is Ir150, with its lowest 100 atoms held, in a cell of 1.61 nm² by 30 Å, with a dipole correction. Its k-mesh is 2×2 shifted for structures and 3×3 shifted for energies, which are extrapolated from a Gaussian smearing of 0.2 eV. Each energy had a search for lower electronic states. rev-vdW-DF2's also tested for a magnet, and the other methods have spin only where it found one. In a bond or a structure the slab's atoms are marked (s) and the layer's (l), and z is from the slab's highest atom under the layer alone. Atoms count as bonded within 1.22 times the sum of their covalent radii plus 0.1 Å, and hollows of different stacking aren't told apart. Wavenumbers are with the slab held still, so by the reduced mass the stretch of a bond to one of its atoms is too low, by up to about half where that atom is much the lighter. The layer is held still too, so the stretch of a heavy atom's bond to one of its light atoms can be several times too low. The layer's copies are spectators, and whatever the equation names is added to them. Every structure has that same count, which stay whole on the slab but are arranged anew, and its energy is taken against the layer alone, as its own search arranged it, which needn't be the lowest way. What is added can squeeze the spectators into the rest of a small cell, which can cost more than on a wide face at this coverage. Only a metal atom that is added, bare or in a complex, may bond to spectators, and not if one of its ligands is their like. Any other bond to one counts as another species, and so as another step. Whether such a layer would form, or last at a process's temperature, isn't tested here. Each reactant and product is at its lowest found, in a cell of its own with the whole layer. But Ir(MeCp)(cod)* was sought by landing the free molecule, so a lower form may lie behind a barrier. A path may pass through such a form, and the values still count from the given one.", "the_layer_alone_in_rev-vdW-DF2": {"copies_by_their_bonds": {"C to 1 Ir (×5)": 1}}, "search": "The learned potential PET-MAD began 64 scans, tried tops in 240 further arrangements of the spectators, and refined the lowest. DFT tried 2 of its lowest paths, and a lower one may exist. Moves between sites, of the spectators too, are taken to be faster than the step.", "known_errors": ["Against 15 barriers of small molecules on Ru, Rh, Ir and NiAl, derived from measurements (three are those of functionals that match molecular beams, one of them RPBE), the mean absolute error was 0.41 eV (46% of the mean size) in rev-vdW-DF2, 0.50 (55%) in r²SCAN+rVV10, 0.35 (39%) in optB88-vdW and 0.16 (18%) in RPBE. On average rev-vdW-DF2 put the 7 from the gas 0.56 eV (77%) too low, the 5 splittings on the surface 0.29 eV (31%) too low and the 3 recombinations 0.28 eV (22%) too high. In rev-vdW-DF2, 29 differences between them of over 0.2 eV (0.87 on average) were 58% off, and 86% had the right sign. So rev-vdW-DF2 missed our pass mark (0.2 eV and 25%, with differences under 50% off and 85% right in sign). RPBE met it. Trends between faces are barely tested. No measured case had a halogen, a precursor or a large ligand, or was on Mo or a silicide.", "In all 26 whole reactions that were checked against tabulated enthalpies (of metal halides, carbonyls and RuO₄), all four methods put the way from the gaseous precursor to the film too far uphill, by a mean 1.6 to 1.9 eV a molecule (47% to 57% of the mean size). Their spread doesn't show this error, and how it's shared among the steps is unknown.", "That check is of clean faces. Among spectators only two values were checked, water's binding among O on Ru and CO's barrier to burning among O on Rh (with 0.44 of a layer, against the measured 0.5), and the mean absolute error was 0.18 eV (20% of the mean size) in rev-vdW-DF2, 0.33 (37%) in r²SCAN+rVV10, 0.18 (21%) in optB88-vdW and 0.27 (30%) in RPBE. These are too few for a pass.", "A lower arrangement may exist. A fragment that is no step's reactant has seldom had such a start.", "Of 161 random states and tops on covered faces, a search twice as long from another seed found one lower by over 0.1 eV for 29 (18%), by 1.12 eV at most, and only a higher one for 25. It found one for 1 of the 2 that had none.", "In 14 random cases with no spin in the narrower cells, VASP's r²SCAN+rVV10 gave the saddles' heights over their two ends within 0.008 eV of this program's on average (1.0% of their mean size), and 0.04 eV at worst."], "outcome": "The top is a saddle that was converged on DFT's forces, with a negative curvature along its mode. DFT relaxations from its two sides gave the structures before and after it. Those could stop at 0.05 eV/Å, so either may be a shelf and no true minimum. It's the highest point of a path of several stages, not all of which DFT followed. The reactants are still whole on both sides of this saddle, so it only changes how they're bound. A further search went on from there towards the products, and its top lies 1.10 eV lower in rev-vdW-DF2.", "top_above_the_reactants_eV": {"covered": {"rev-vdW-DF2": 1.87, "r²SCAN+rVV10": 1.85, "optB88-vdW": 1.96, "RPBE": 2.53, "range": "0.68 eV, 33% of their mean size (0.11 eV without RPBE)"}, "clean": {"rev-vdW-DF2": 1.68, "r²SCAN+rVV10": 1.67, "optB88-vdW": 1.69, "RPBE": 2.18}}, "top_above_the_free_molecule_eV": {"covered": {"rev-vdW-DF2": 0.71, "r²SCAN+rVV10": 0.39, "optB88-vdW": 0.6, "RPBE": 3.04, "range": "2.65 eV, 224% of their mean size (0.32 eV without RPBE)", "signs": "agree"}, "clean": {"rev-vdW-DF2": 0.39, "r²SCAN+rVV10": 0.03, "optB88-vdW": 0.32, "RPBE": 2.62}}, "rise_of_the_top_from_the_clean_face_eV": {"rev-vdW-DF2": 0.33, "r²SCAN+rVV10": 0.36, "optB88-vdW": 0.28, "RPBE": 0.42, "range": "0.14 eV, 40% of their mean size (0.08 eV without RPBE)", "signs": "agree"}, "rates": {"about": "By transition-state theory, at kT/h over the highest in free energy of the top and the two sides, with no tunnelling, diffusion or count of equivalent paths. Where two fragments meet, a constant is per site, and is to be multiplied by both coverages. The adsorbate's atoms vibrate harmonically on a rigid slab, with imaginary modes and those under 50 cm⁻¹ raised to that, which understates the entropy of what is loosely bound. They leave out the layer's own vibrations and the entropy of its arrangements. The products apart have no energy here, so no rise to them is counted.", "°C": [200, 300, 400], "forward": {"rev-vdW-DF2_zero_point_change_to_the_top_eV": -0.16, "rev-vdW-DF2_prefactor_over_the_top_at_300_°C_per_s": "5.9e+12", "log10_rate_constant_per_s": {"rev-vdW-DF2": [-5.6, -2.3, 0.0], "r²SCAN+rVV10": [-5.3, -2.1, 0.2], "optB88-vdW": [-6.6, -3.1, -0.7], "RPBE": [-12.6, -8.1, -4.9], "range": [7.3, 6.0, 5.1], "range_without_RPBE": [1.3, 1.0, 0.9]}}, "from_the_gas": {"about": "Of an ideal gas that is trapped at every collision, and then either leaves or takes this step, on 15 sites a nm². It assumes a free way to where the path begins, which may be a ready hole in the layer, so the real chance may be orders of magnitude lower.", "collisions_per_site_and_s_at_10_Pa": [4100.0, 3800.0, 3500.0], "log10_chance_per_collision_if_the_way_in_is_free": {"rev-vdW-DF2": [-11.1, -9.9, -9.0], "r²SCAN+rVV10": [-7.6, -7.0, -6.6], "optB88-vdW": [-9.9, -8.9, -8.2], "RPBE": [-35.9, -30.4, -26.4], "range": [28.3, 23.4, 19.8], "range_without_RPBE": [3.5, 2.9, 2.4]}}}, "in_rev-vdW-DF2": {"apart": {"Ir(MeCp)(cod)*": "no bond to the slab"}, "along_the_path": {"before": {"eV_against_the_top_on_the_structures_mesh": -1.79, "parting_Ir1–C17_Å": 2.11, "bonded": "no bond to the slab"}, "top": {"eV_against_the_top_on_the_structures_mesh": 0.0, "parting_Ir1–C17_Å": 2.29, "bonded": "C to 1 Ir (×2)"}, "after": {"eV_against_the_top_on_the_structures_mesh": -1.25, "parting_Ir1–C17_Å": 2.29, "bonded": "Ir to 1 Ir; C to 1 Ir (×2)"}}, "at_the_top": {"bonds_to_the_slab_Å": {"C15–Ir(s)": [2.13], "C17–Ir(s)": [2.19]}, "own_bonds_Å": {"Ir1–C6": 2.21, "C2–C6": 1.49, "Ir1–C7": 2.19, "C6–C7": 1.45, "Ir1–C9": 2.21, "C7–C9": 1.44, "Ir1–C11": 2.21, "C9–C11": 1.43, "Ir1–C13": 2.22, "C6–C13": 1.43, "C11–C13": 1.45, "Ir1–C15": 2.4, "Ir1–H16": 1.85, "C15–H16": 1.22, "Ir1–C17": 2.29, "C15–C17": 1.5, "Ir1–H18": 1.88, "C17–H18": 1.2, "C17–C19": 1.53, "C19–C22": 1.55, "C22–C25": 1.49, "C25–C27": 1.36, "C27–C29": 1.5, "C15–C32": 1.53, "C29–C32": 1.53}, "bader_charge_e": 0.39, "bader_charges_e": {"Ir1": 0.46, "C2": 0.04, "C6": -0.06, "C7": -0.09, "C9": -0.07, "C11": -0.1, "C13": -0.08, "C15": -0.16, "C17": -0.24, "C19": 0.05, "C22": 0.05, "C25": -0.04, "C27": -0.05, "C29": 0.04, "C32": 0.05}, "work_function_eV": {"the_layer_alone": 4.93, "with_it": 3.41}, "wavenumbers_cm-1": "168i 31 35 47 59 78 83 88 137 148 158 167 179 185 223 260 273 293 310 325 332 355 380 407 471 513 527 571 595 607 663 680 714 749 784 798 814 817 826 839 846 862 876 889 903 947 960 971 981 989 996 1014 1016 1039 1042 1071 1111 1124 1169 1188 1199 1201 1208 1210 1244 1269 1283 1299 1313 1316 1334 1346 1359 1371 1382 1397 1412 1419 1427 1435 1454 1461 1581 1928 2020 2839 2900 2914 2932 2940 2942 2951 2975 2980 2984 3001 3012 3039 3058 3090 3119 3142", "to_the_nearest_spectators_Å": ["H34–H(l) 2.26"], "structure_Å": "Ir1 0.00 0.00 3.20; C2 0.19 -3.19 4.08; H3 1.07 -3.07 4.72; H4 0.51 -3.46 3.07; H5 -0.41 -4.03 4.47; C6 -0.63 -1.94 4.05; C7 -1.53 -1.55 2.99; H8 -1.70 -2.13 2.07; C9 -2.18 -0.32 3.34; H10 -2.88 0.22 2.71; C11 -1.69 0.07 4.62; H12 -1.97 0.97 5.17; C13 -0.75 -0.94 5.07; H14 -0.21 -0.92 6.01; C15 1.25 1.62 1.96; H16 0.05 1.53 2.16; C17 1.94 0.29 2.01; H18 1.19 -0.64 1.89; C19 3.19 -0.05 2.81; H20 4.09 0.17 2.20; H21 3.18 -1.15 2.94; C22 3.39 0.62 4.20; H23 4.17 0.04 4.73; H24 3.79 1.63 4.06; C25 2.15 0.65 5.02; H26 2.00 -0.19 5.71; C27 1.20 1.62 4.99; H28 0.40 1.56 5.72; C29 1.26 2.91 4.20; H30 1.86 3.65 4.76; H31 0.24 3.32 4.15; C32 1.80 2.80 2.77; H33 2.90 2.76 2.73; H34 1.55 3.73 2.25; Ir(s) 0.86 2.07 -0.09; Ir(s) 2.20 -0.27 -0.09; H(l) 0.15 5.51 2.38"}}, "notes": ["Ir(MeCp)(cod)* is bound differently on the clean face (C to 1 Ir), so the two faces' values are of unlike states.", "On the clean face, the reactants are still whole on both sides of the saddle, so it only changes how they're bound.", "In RPBE the reactant lies above the free molecule at this structure, so barriers and rates from that state mean little there."], "run_times": ["a search for a fragment's layers with the learned potential PET-MAD (241 atoms): 2,875 s on 16 vCPUs (AMD EPYC).", "anneals by molecular dynamics, and relaxations with a learned potential, and not DFT (163 atoms): 93 s on one shared H100.", "relaxations with a learned potential, and not DFT (163 atoms): 2 s on one shared H100.", "rev-vdW-DF2 relaxation of a slab in our DFT code, 5 runs (163 atoms): 213 to 380 s each on 16 vCPUs (AMD EPYC).", "a run of our DFT code that needed more memory, 2 runs (163 to 197 atoms): 237 to 686 s each on 16 vCPUs (AMD EPYC, Intel Xeon).", "rev-vdW-DF2 single point on a slab in our DFT code, with a search for lower electronic states, 2 runs (163 to 197 atoms): 730 to 989 s each on 32 vCPUs (AMD EPYC).", "a search for a fragment's poses with the learned potential PET-MAD (184 atoms): 1,918 s on 16 vCPUs (AMD EPYC).", "a search for a step's saddles with the learned potential PET-MAD, 3 runs (184 to 197 atoms): 6,019 to 13,640 s each on 16 vCPUs (AMD EPYC).", "a search for a fragment's poses among spectators with the learned potential PET-MAD (197 atoms): 756 s on 16 vCPUs (AMD EPYC).", "rev-vdW-DF2 search for a saddle and its ends in our DFT code, with the learned potential PET-MAD choosing the steps, 2 runs (197 atoms): 4,462 to 9,512 s each on 16 vCPUs (AMD EPYC).", "r²SCAN+rVV10 single point on a slab in our DFT code, with a search for lower electronic states, 2 runs (163 to 197 atoms): 687 to 1,025 s each on 16 vCPUs (AMD EPYC).", "optB88-vdW single point on a slab in our DFT code, with a search for lower electronic states, 2 runs (163 to 197 atoms): 224 to 385 s each on 16 vCPUs (AMD EPYC).", "RPBE single point on a slab in our DFT code, with a search for lower electronic states, 2 runs (163 to 197 atoms): 198 to 312 s each on 16 vCPUs (AMD EPYC, Intel Xeon).", "rev-vdW-DF2 single point on a slab in our DFT code, with a search for lower electronic states (163 atoms): 238 s on 16 vCPUs (Intel Xeon).", "rev-vdW-DF2 force constants of an adsorbate by finite differences in our DFT code, 6 runs (197 atoms): 1,940 to 7,954 s each on 16 vCPUs (AMD EPYC, Intel Xeon)."]}